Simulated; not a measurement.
{"formula": "Y2Pt3GaSn4", "space_group": "P-4m2", "property": "plasma frequency and Fermi velocity", "method": {"name": "r²SCAN", "program": "The DFT code and BoltzTraP2 26.3.1", "known_error": "In our tests on 28 metals, its plasma frequencies missed the measured ones by 13% in the median and were mostly too high, most of all in the magnets Fe and FeSn, at 1.7 and 2.6 times the measured."}, "notes": ["BoltzTraP2 interpolated the bands from 616 irreducible k-points. The sums over the Fermi surface are at 300 K, without spin–orbit coupling. The plasma frequency is Drude's, unscreened. All electrons are taken to have one mean free path λ, which isn't calculated. Correlations that make electrons heavier are left out.", "The remaining notes are on the crystal's structure and ground state.", "r²SCAN puts grey tin, the reference for Sn, about 0.1 eV per atom too far below white tin, the metal (against the real difference in Mehl et al., arXiv:2010.07168). So a metal's formation energy can be about 0.1 eV too high for each Sn atom, as our fit to measured intermetallics also finds, with a wide scatter. That changes its energy above the hull only where elemental Sn is a competing phase."], "structure": {"cell": {"a": 4.31, "c": 11.662}, "sites": [["Y", "2g", 0, 0.5, 0.2437], ["Pt", "1a", 0, 0, 0], ["Pt", "2g", 0, 0.5, 0.6405], ["Ga", "1b", 0.5, 0.5, 0], ["Sn", "1c", 0.5, 0.5, 0.5], ["Sn", "1d", 0, 0, 0.5], ["Sn", "2g", 0, 0.5, 0.8602]], "relaxed_in": "r²SCAN", "starting_structure": "a guess, made by putting other elements into a known structure and scaling its cell"}, "values": {"plasma_frequency_eV": 3.98, "rms_fermi_velocity_1e5_m_per_s": 7.27, "resistivity_times_mean_free_path_1e-16_ohm_m2": 24.2, "lowest_plasma_frequency_eV": 2.36, "highest_plasma_frequency_eV": 4.58, "resistivity_times_mean_free_path_along_best_axis_1e-16_ohm_m2": 19.3, "resistivity_times_mean_free_path_along_worst_axis_1e-16_ohm_m2": 49.9}, "ground_state": {"method": "r²SCAN", "program": "dft", "energy_above_hull_meV_per_atom": 145, "magnetic_order": "none"}, "notes_on_the_results": {"notes": ["The plasma frequency is 4.58 eV in the ab plane and 2.36 along c, with a root mean square of 3.98. On their own k-mesh, these sums have 0.25 states per eV and atom at the Fermi level.", "The resistivity times λ is 19.3 × 10⁻¹⁶ Ω m² in the ab plane and 49.9 along c, with a harmonic mean of 24.2."]}, "run_times": {"this_property": ["r²SCAN single point with band energies (10 atoms, 196 k-points, bands at 45 k-points): 28 s on 4 vCPUs (AMD EPYC).", "r²SCAN single point with band energies, 6 runs (10 atoms, 196 k-points): from 10 s (bands at 105 k-points) to 32 s (bands at 320 k-points) on 16 vCPUs (AMD EPYC), summing to 2.3 min.", "BoltzTraP2, band interpolation and Boltzmann transport, 4 runs (10 atoms, 5 bands): from 5 s (45 irreducible k-points) to 9 s (616 irreducible k-points) on 4 vCPUs (AMD EPYC), summing to 29 s.", "Together these used 41 vCPU-minutes."]}}